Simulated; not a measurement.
{"formula": "SmIr2B2", "space_group": "Fddd", "property": "shifts of the vibrations at Γ with pressure", "method": {"name": "harmonic modes at Γ, from force constants by perturbation theory in r²SCAN, in cells with 2% less and more volume, with the shape and atoms relaxed", "program": "Our DFT code, with our own scripts for the modes and their slopes", "known_error": "In our only test on a metal, Sb, the slope was nearly twice the measured one, while in 14 insulators without moments, half of 62 measured slopes, all under 10 cm⁻¹ per GPa, were met within 0.4."}, "notes": ["A Grüneisen parameter is −d ln ν/d ln V, and a slope is that times the frequency over the bulk modulus, both at zero pressure and 0 K.", "In our tests, two codes' Grüneisen parameters differed by up to 0.15 for lines above 170 cm⁻¹, and mostly by up to 0.4 for those from 90 to 150, and none under 90 was compared. For a line near 90 cm⁻¹ that pressure softens fast, they were −5.9 and −4.4.", "In our tests on 20 non-magnetic metals in r²SCAN, 1.5 times the k-points along each axis changed the highest line's Grüneisen parameter by 3% or less in 18, and by 10 and 14% in the other two.", "The k-points can move a metal's low modes far: in our tests a denser mesh raised one by half in one metal, and made a large imaginary one real in another.", "Wavevectors q are in the reciprocal axes of the conventional cell.", "Our tests of these vibrations against measurement had no crystal with a partly filled 4f shell in the core.", "The values leave out spin–orbit coupling.", "The remaining notes are on the crystal's structure and ground state.", "Sm is calculated as trivalent, with its 4f electrons held in the core, so their moment and levels are left out. Its PAW file is pslibrary's, regenerated with an added f projector that was set by agreement with VASP.", "The ground state's values with spin–orbit coupling are our DFT code's without it, plus the changes that VASP finds in r²SCAN, since our DFT code can't add it with our PAW files that hold 4f electrons in the core."], "caution": "Some of these results are doubtful; see the notes after them.", "values": {"highest_mode_slope_cm-1_per_GPa": 6.5, "highest_mode_gruneisen_parameter": 1.61, "least_gruneisen_parameter_of_modes_from_50_cm-1": 0.56, "modes": [{"frequency_cm-1": 72, "symmetry": "B1u", "allowed_in": "infrared", "gruneisen_parameter": 2.8, "slope_cm-1_per_GPa": 1.0, "kinetic_energy_and_motion": "Sm 72%, Ir 27%"}, {"frequency_cm-1": 90, "symmetry": "B1g", "allowed_in": "Raman", "gruneisen_parameter": 1.2, "slope_cm-1_per_GPa": 0.5, "kinetic_energy_and_motion": "Sm 89%"}, {"frequency_cm-1": 95, "symmetry": "B2u", "allowed_in": "infrared", "gruneisen_parameter": 2.9, "slope_cm-1_per_GPa": 1.3, "kinetic_energy_and_motion": "Sm 69%, Ir 30%"}, {"frequency_cm-1": 98, "symmetry": "B3u", "allowed_in": "infrared", "gruneisen_parameter": 1.9, "slope_cm-1_per_GPa": 0.9, "kinetic_energy_and_motion": "Ir 60%, Sm 39%"}, {"frequency_cm-1": 103, "symmetry": "B3g", "allowed_in": "Raman", "gruneisen_parameter": 1.9, "slope_cm-1_per_GPa": 0.9, "kinetic_energy_and_motion": "Sm 90%"}, {"frequency_cm-1": 113, "symmetry": "B3g", "allowed_in": "Raman", "gruneisen_parameter": 1.1, "slope_cm-1_per_GPa": 0.6, "kinetic_energy_and_motion": "Ir 92%"}, {"frequency_cm-1": 118, "symmetry": "B2g", "allowed_in": "Raman", "gruneisen_parameter": 1.4, "slope_cm-1_per_GPa": 0.8, "kinetic_energy_and_motion": "Sm 88%"}, {"frequency_cm-1": 123, "symmetry": "B1g", "allowed_in": "Raman", "gruneisen_parameter": 1.0, "slope_cm-1_per_GPa": 0.6, "kinetic_energy_and_motion": "Ir 89%"}, {"frequency_cm-1": 141, "symmetry": "B3u", "allowed_in": "infrared", "gruneisen_parameter": 2.0, "slope_cm-1_per_GPa": 1.4, "kinetic_energy_and_motion": "Ir 65%, Sm 34%"}, {"frequency_cm-1": 142, "symmetry": "B2g", "allowed_in": "Raman", "gruneisen_parameter": 0.9, "slope_cm-1_per_GPa": 0.6, "kinetic_energy_and_motion": "Ir 87%"}, {"frequency_cm-1": 168, "symmetry": "B2u", "allowed_in": "infrared", "gruneisen_parameter": 1.5, "slope_cm-1_per_GPa": 1.2, "kinetic_energy_and_motion": "Ir 97%"}, {"frequency_cm-1": 184, "symmetry": "Ag", "allowed_in": "Raman", "gruneisen_parameter": 1.66, "slope_cm-1_per_GPa": 1.5, "kinetic_energy_and_motion": "Ir 99%"}, {"frequency_cm-1": 193, "symmetry": "B3g", "allowed_in": "Raman", "gruneisen_parameter": 1.66, "slope_cm-1_per_GPa": 1.5, "kinetic_energy_and_motion": "Ir 94%"}, {"frequency_cm-1": 201, "symmetry": "Au", "allowed_in": "neither Raman nor infrared", "gruneisen_parameter": 1.91, "slope_cm-1_per_GPa": 1.9, "kinetic_energy_and_motion": "Ir 99%"}, {"frequency_cm-1": 221, "symmetry": "B2g", "allowed_in": "Raman", "gruneisen_parameter": 2.01, "slope_cm-1_per_GPa": 2.1, "kinetic_energy_and_motion": "Ir 99%"}, {"frequency_cm-1": 303, "symmetry": "B3g", "allowed_in": "Raman", "gruneisen_parameter": 0.58, "slope_cm-1_per_GPa": 0.8, "kinetic_energy_and_motion": "B 98%"}, {"frequency_cm-1": 308, "symmetry": "B1g", "allowed_in": "Raman", "gruneisen_parameter": 0.6, "slope_cm-1_per_GPa": 0.9, "kinetic_energy_and_motion": "B 98%"}, {"frequency_cm-1": 342, "symmetry": "B3u", "allowed_in": "infrared", "gruneisen_parameter": 0.56, "slope_cm-1_per_GPa": 0.9, "kinetic_energy_and_motion": "B 97%"}, {"frequency_cm-1": 387, "symmetry": "B1u", "allowed_in": "infrared", "gruneisen_parameter": 0.6, "slope_cm-1_per_GPa": 1.1, "kinetic_energy_and_motion": "B 98%"}, {"frequency_cm-1": 474, "symmetry": "B2g", "allowed_in": "Raman", "gruneisen_parameter": 1.59, "slope_cm-1_per_GPa": 3.6, "kinetic_energy_and_motion": "B 98%; stretches Ir–B"}, {"frequency_cm-1": 488, "symmetry": "B2u", "allowed_in": "infrared", "gruneisen_parameter": 1.55, "slope_cm-1_per_GPa": 3.6, "kinetic_energy_and_motion": "B 96%; stretches Ir–B"}, {"frequency_cm-1": 534, "symmetry": "Ag", "allowed_in": "Raman", "gruneisen_parameter": 1.41, "slope_cm-1_per_GPa": 3.6, "kinetic_energy_and_motion": "B 99%; stretches Ir–B"}, {"frequency_cm-1": 536, "symmetry": "Au", "allowed_in": "neither Raman nor infrared", "gruneisen_parameter": 1.3, "slope_cm-1_per_GPa": 3.4, "kinetic_energy_and_motion": "B 99%; stretches Ir–B"}, {"frequency_cm-1": 689, "symmetry": "B1u", "allowed_in": "infrared", "gruneisen_parameter": 2.2, "slope_cm-1_per_GPa": 7.3, "kinetic_energy_and_motion": "B 97%; stretches Ir–B"}, {"frequency_cm-1": 718, "symmetry": "B3u", "allowed_in": "infrared", "gruneisen_parameter": 2.02, "slope_cm-1_per_GPa": 7.0, "kinetic_energy_and_motion": "B 98%; stretches Ir–B"}, {"frequency_cm-1": 735, "symmetry": "B3g", "allowed_in": "Raman", "gruneisen_parameter": 1.95, "slope_cm-1_per_GPa": 6.9, "kinetic_energy_and_motion": "B 98%; stretches Ir–B"}, {"frequency_cm-1": 826, "symmetry": "B1g", "allowed_in": "Raman", "gruneisen_parameter": 1.61, "slope_cm-1_per_GPa": 6.5, "kinetic_energy_and_motion": "B 100%; stretches Ir–B"}], "bulk_modulus_GPa": 207, "percent_change_of_axes_for_1_percent_of_volume": {"a": 0.43, "b": 0.28, "c": 0.29}}, "structure": {"origin_choice": 2, "cell": {"a": 5.98, "b": 9.329, "c": 10.621}, "sites": [["Sm", "8a", 0.125, 0.125, 0.125], ["Ir", "16g", 0.125, 0.125, 0.4954], ["B", "16f", 0.125, 0.445, 0.125]], "relaxed_in": "r²SCAN", "starting_structure": "a calculated one from the Materials Project"}, "ground_state": {"method": "r²SCAN", "program": "our DFT code", "energy_above_hull_meV_per_atom": 0, "magnetic_order_without_4f_moments": "none"}, "notes_on_the_results": {"notes": ["If it's really a metal, free electrons largely hide the infrared lines.", "Its harmonic spectrum, by frozen waves, has a mode of 31i cm⁻¹ at q = (2/3, 0, 0), so the crystal may distort at 0 K, and all of this is for the undistorted structure."]}, "run_times": {"this_property": ["Our DFT code, r²SCAN relaxation in a fixed cell, 6 runs (10 atoms, 9×9×9 k-mesh): from 11 s to 23 s (both of those: 3 steps) on 16 vCPUs, summing to 1.8 min.", "Our DFT code, r²SCAN DFPT Γ-point phonons with their ground state, 3 runs (10 atoms, 9×9×9 k-mesh): 18 to 23 min each on 16 vCPUs (Intel Xeon), summing to 61 min.", "Together these used 17 vCPU-hours."]}}